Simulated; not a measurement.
{"formula": "ZnAl2GeN4", "space_group": "I-42m", "property": "point defect", "of": {"defect": "O on N's site"}, "method": {"name": "HSE06 supercell at one k-point, with the atoms held where r²SCAN left them after a search in PBEsol, and corrected for its size", "program": "VASP 6.6.1, with our DFT code for the band gap and the permittivities, and pydefect 0.10.1 for the correction", "known_error": "Twenty donors' levels were 0.13 eV from measured ones on average, but the eight deeper than 0.1 eV were 0.3 off and the worst 1.2."}, "notes": ["Charges from +1 to −1 were calculated, in a supercell of 80 atoms whose images lie 9.8 Å apart. There, at one mean-value k-point, away from Γ, VASP relaxed eleven defect structures with PBEsol, and then, with r²SCAN, the best at each charge that the defect held. A relaxation stops, often at its first step in the second functional, once it is predicted to gain under 4 meV more in the first or 8 meV in the second, and that gain is counted. One that runs out of steps may have up to 50 meV left. The size correction (after Kumagai and Oba) uses a static permittivity of 8.8 to 9.0 by axis.", "Only the nearest neighbours are listed, so longer bonds may be left out.", "The remaining notes are on the crystal's structure and ground state.", "The gap in r²SCAN is typically 20 to 30% too narrow, by our tests."], "caution": "Some of these results are doubtful; see the notes after them.", "values": {"host_band_gap_eV": 4.23, "stable_charges": null, "transition_levels": [{"charges": "+1/-1", "above_valence_band_eV": null, "below_conduction_band_eV": null}]}, "structure": {"cell": {"a": 4.462, "c": 8.725}, "sites": [["Zn", "2a", 0, 0, 0], ["Al", "4d", 0, 0.5, 0.25], ["Ge", "2b", 0, 0, 0.5], ["N", "8i", 0.2334, 0.2334, 0.3693]], "relaxed_in": "r²SCAN", "starting_structure": "a calculated one from the Alexandria database"}, "ground_state": {"method": "r²SCAN", "program": "our DFT code", "energy_above_hull_meV_per_atom": 9, "magnetic_order": "none"}, "notes_on_the_results": {"notes": ["VASP then ran HSE06 on four of the defect's structures and on the perfect cell, with the atoms held. Those are the states that were stable in r²SCAN or might become so, and the hybrid hasn't tested any other charge. The valence-band top is the perfect cell's highest level, moved by r²SCAN's step from its k-point to the true top, and the gap of 4.2 eV is HSE06's by our DFT code.", "As the Fermi level rises through the gap, the defect's charge seems to go from +1 to −1. (+1/−1) isn't settled: at a charge of 0, the study in r²SCAN, with self-interaction taken out, traps its electron, and the hybrid binds it less than that study does, and by under 0.6 eV if at all, on a structure from that study. Whatever that state's energy, the charges +1 and −1 cross 3.90 eV above the valence-band top and 0.33 eV below the conduction-band bottom, so the donor level is at least that deep. The charge of −1 may not be stable at all, since the state at a charge of 0 may lie lower.", "Counting from the valence-band top, the study from r²SCAN's energies, in the same gap, has (+1/0) at 3.55 eV. That study's energy at a charge of 0 isn't plain r²SCAN's, whose self-interaction tends to spread a carrier. The trapped electron's energy is taken from its orbital, as calculated in the same structure without that carrier. Not all of that study's levels are settled.", "At a charge of +1, it has 2 Al at 1.91 Å, 1 Ge at 1.96 Å and 1 Zn at 2.20 Å, where N had 1 Ge at 1.86 Å, 2 Al at 1.89 Å and 1 Zn at 2.03 Å. At a charge of −1, it has 2 Al at 1.73 Å and 1 Zn at 2.12 Å, where N had 1 Ge at 1.86 Å, 2 Al at 1.89 Å and 1 Zn at 2.03 Å (of which 1 Ge is now 2.50 Å away), and lies 0.7 Å off the site.", "With self-interaction taken out, the study in r²SCAN traps an electron 0.68 eV from the conduction-band bottom, at a charge of 0. Methods can differ by half an eV or more on such a carrier, even on one structure.", "These further numbers aren't settled. A state at a charge of 0 isn't counted, since a carrier is bound less than in r²SCAN with its self-interaction taken out. If it is counted, then by HSE06's own states, at +1, 0 and −1, the metastable (+1/0) lies 0.22 eV below the conduction-band bottom.", "No starting structure put a second electron into the first one's distortion, so a state with two may lie lower than any here, which would deepen its level or add one.", "HSE06 often makes so wide a gap too narrow, by a few tenths of an eV or, in the widest, by over 2 eV, so levels may lie further from one edge or both than is given, and one just inside the true gap may be missed."]}, "run_times": {"this_property": ["Our DFT code, r²SCAN single point (8 atoms, 5×5×5 k-mesh): 6 s on 4 vCPUs (Intel Xeon Platinum 8259CL).", "Our DFT code, HSE06 single point (8 atoms, 75 k-points): 10 s on 16 vCPUs (AMD EPYC).", "Our DFT code, r²SCAN single point with band energies (8 atoms, 245 k-points, bands at 4 k-points): 5 s on 4 vCPUs (Intel Xeon 6975P-C).", "Our DFT code, r²SCAN DFPT Γ-point phonons, permittivity and Born charges with their ground state (8 atoms, 5×5×5 k-mesh, further k-points of its own for the field's response): 36 s on 4 vCPUs (Intel Xeon Platinum 8375C).", "pydefect, finite-size charge corrections, 17 runs: 1 to 3 s each on 4 vCPUs (AMD EPYC), summing to 33 s.", "Its runs, timed or not, include those on the perfect crystal, and the semilocal search for the defect's structures."]}}